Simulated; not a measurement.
{"formula": "TlAsS2", "space_group": "P2_1/c", "property": "relaxed structure and ground state", "method": {"name": "r²SCAN+D4", "program": "dft", "in_general": "The crystal is relaxed with density functional theory in a plane-wave PAW code, using r²SCAN+D4, with spin. That is r²SCAN, a meta-GGA functional, with the D4 correction for dispersion forces. DFT starts from a learned potential's guess (PET-MAD or PET-OMat) where that lies near the starting structure, and from the starting structure too where the guess goes far. A few collinear magnetic orders are tried wherever a moment survives, and the relaxation keeps the starting symmetry unless such an order lowers it. All this is at 0 K, for perfectly ordered crystals, without zero-point energy, spin–orbit coupling or a Hubbard U. D4 adds an attraction between pairs of atoms, whose strength goes by their elements, their numbers of neighbours and their estimated charges, and a term for triples. For many elements the pairs' strength can change abruptly with the number of neighbours, which put steps of up to 40 meV per atom in the energies of their measured crystals as we scaled the cells. Such steps turned up with Be, Na, Mg, K, Ca, Cr, Mn, Fe, Co, Ni, Rb, Sr, Tc, Ru, Pd, In, Sn, Cs, Ba, Eu, Re, Os, Tl and Pb, though seldom with some of them. Smaller ones, of up to about 7 meV per atom, also turned up with some of the other elements, most often Mo and W.", "caveats": ["Spin–orbit coupling, which is left out, may narrow this gap. In our tests on 202 insulators with thallium, pooled over methods from PBE and r²SCAN to hybrids and G₀W₀, it took 0.15 eV off the gap in the median, and up to 1.0."]}, "notes": ["The dispersion term of r²SCAN+D4 can change abruptly with an atom's number of neighbours. As we scaled measured crystals' cells, this put steps of up to 13 meV per atom in the energies of some with Tl. We didn't check this crystal or its elements' references for such a step. One could make its cell and energy wrong."], "values": {"volume_Å3_per_atom": 26.56, "density_g_per_cm3": 5.37, "formation_energy_eV_per_atom": -0.342, "band_gap_eV": 1.88, "least_direct_gap_eV": 2.01, "magnetic_order": "none"}, "structure": {"cell": {"a": 6.185, "b": 11.417, "c": 12.409, "beta": 104.12}, "sites": [["Tl", "4e", 0.1647, 0.1832, 0.0544], ["Tl", "4e", 0.2551, 0.56, 0.897], ["As", "4e", 0.2285, 0.6619, 0.1963], ["As", "4e", 0.4682, 0.0904, 0.8629], ["S", "4e", 0.187, 0.5597, 0.6486], ["S", "4e", 0.2785, 0.0397, 0.6832], ["S", "4e", 0.2789, 0.6825, 0.3753], ["S", "4e", 0.4252, 0.2107, 0.3315]], "relaxed_in": "r²SCAN+D4", "starting_structure": "a measured one from the Crystallography Open Database", "before_relaxation": {"space_group": "P2_1/c", "cell": {"a": 6.114, "b": 11.313, "c": 12.296, "beta": 104.21}, "sites": [["Tl", "4e", 0.1628, 0.1879, 0.0523], ["Tl", "4e", 0.2644, 0.5557, 0.8989], ["As", "4e", 0.227, 0.6649, 0.1948], ["As", "4e", 0.466, 0.0863, 0.8647], ["S", "4e", 0.188, 0.557, 0.651], ["S", "4e", 0.271, 0.039, 0.683], ["S", "4e", 0.285, 0.689, 0.378], ["S", "4e", 0.425, 0.212, 0.333]]}}, "measured": ["Measured at an unlisted temperature: a = 6.114 Å, b = 11.313 Å, c = 12.296 Å and β = 104.21° (Balić-Žunić et al., Neues Jahrbuch für Mineralogie, Abhandlungen 168, 213, 1995; COD 9011731). The relaxed volume is 3.1% larger. In the measured cell, the relaxed fractional coordinates put every atom within 0.09 Å of its measured place. One Tl atom's nearest Tl in the measured crystal lies at 3.54 Å, and in the relaxed one those two lie 3.72 Å apart. Either the calculation or the measurement may be at fault, since published coordinates are often much less sure than the cell."], "notes_on_the_results": {"notes": ["Relaxed TlAsS₂: space group P2_1/c, 32 atoms in the primitive cell, 26.56 Å³ per atom, 5.37 g/cm³", "Neighbours: Tl1 has 6 S at 3.00 to 3.54 Å and 1 As at 3.53 Å [1 more S at 3.73 Å]. Tl2 has 6 S at 2.96 to 3.70 Å and 1 Tl at 3.72 Å [1 more S at 3.87 Å]. As1 has 3 S (1 at 2.18, 1 at 2.32 and 1 at 2.33 Å) [AsS₃ trigonal pyramid]. As2 has 3 S (1 at 2.20, 1 at 2.31 and 1 at 2.33 Å) and 1 Tl at 3.53 Å. S1 and S3 have 1 As at 2.18 to 2.20 Å and 3 Tl at 2.96 to 3.34 Å. S2 has 2 As at 2.33 Å (103° apart) and 3 Tl (1 at 3.21, 1 at 3.28 and 1 at 3.54 Å). S4 has 2 As at 2.31 and 2.32 Å (101° apart) and 2 Tl at 3.43 and 3.44 Å.", "DFT ends in this structure both from the starting structure and from a learned potential's guess.", "Formation energy: −0.342 eV per atom, from hcp Tl (space group P6_3/mmc), grey As (space group R-3m) and orthorhombic S₈ (space group Fddd).", "Magnetism: no moments survive from a start with parallel spins.", "Band gap (r²SCAN+D4): 1.88 eV, indirect, from a point near k = (0.44, 0.06, −0.4) to Γ. The least direct gap is 2.01 eV, at a point near k = (0.47, 0.11, 0.13). Spin–orbit coupling, which is left out, may narrow this gap. In our tests on 202 insulators with thallium, pooled over methods from PBE and r²SCAN to hybrids and G₀W₀, it took 0.15 eV off the gap in the median, and up to 1.0. Here k is in the reciprocal axes of the conventional cell."]}, "run_times": {"this_calculation": ["The learned potential PET-MAD, first guess at the structure, which DFT may not use (32 atoms): 12 s on 4 vCPUs (Intel Xeon).", "r²SCAN+D4 single point, 2 runs (32 atoms, 12 k-points, spin-polarised): 19 to 22 s each on 16 vCPUs (Intel Xeon).", "r²SCAN+D4 relaxation, 4 runs (32 atoms): from 27 s to 42 s (both of those: 12 k-points, 10 steps) on 16 vCPUs (Intel Xeon), summing to 2.2 min.", "r²SCAN+D4 single point with band energies, 6 runs (32 atoms, 12 k-points): from 12 s (bands at 17 k-points) to 40 s (bands at 63 k-points) on 16 vCPUs, summing to 2.5 min.", "Together these used 87 vCPU-minutes."]}}